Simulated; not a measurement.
{"formula": "TiRhIrGa", "space_group": "I-4m2", "property": "relaxed structure and formation energy", "method": {"name": "r²SCAN", "program": "our DFT code", "known_error": "On alloys and other crystals with few anions or none in our tests, it missed measured formation enthalpies by 0.05 eV per atom and volumes by 1.5% on average. Its competing phases and elements may have used any of our builds. Put on one zero, their energies agreed within 0.13 meV per atom in nine of ten, but about one magnetic run in fifty ended in another state."}, "notes": ["A learned potential took the relaxation's first steps, and DFT finished it. No distortion of lower symmetry was looked for, except any that an order of spins or orbitals brings, so the crystal may be unstable against one.", "The values with spin–orbit coupling rest on a further run, with no atom moved. All the others leave it out. In our tests on six compounds, our DFT code and VASP differed by 0.01 eV per atom on average in the coupling's effect on the formation energy.", "The hull is built from a list of measured and predicted phases of these elements, in the same method. Most of those were relaxed by a learned potential and then loosely by DFT, which in a few left the potential's cell as it was.", "In our tests the cohesive energies of 22 transition metals missed by 0.4 eV per atom on average, and a compound carries its elements' errors in proportion.", "The states at the Fermi level are averaged over about 0.1 eV.", "The formation energy is relative to ω-Ti (lower in r²SCAN than its usual form), fcc Rh, fcc Ir and α-Ga.", "Our list of phases has no other structure of this formula, so none was compared."], "values": {"formation_energy_eV_per_atom": -0.924, "energy_above_hull_meV_per_atom": 0, "cohesive_energy_eV_per_atom": 5.95, "band_gap_eV": 0.0, "states_at_fermi_level_per_eV_per_atom": 0.25, "unenhanced_sommerfeld_coefficient_mJ_per_K2_per_mol_of_atoms": 0.59, "density_g_per_cm3": 12.09, "volume_Å3_per_atom": 14.17, "magnetic_order": "none", "formation_energy_with_spin_orbit_eV_per_atom": -0.912, "band_gap_with_spin_orbit_eV": 0.0, "states_at_fermi_level_with_spin_orbit_per_eV_per_atom": 0.26, "dimensions_of_bonding": 3, "is_polar": false, "nearest_neighbours_Å": {"Rh–Ga": 2.66, "Ti–Ir": 2.66, "Ti–Rh": 2.66}, "neighbours": {"Ti": "4 Rh at 2.66 Å, 4 Ir at 2.66 Å and 4 Ga at 2.89 Å [cuboctahedron]", "Rh": "4 Ti at 2.66 Å, 4 Ga at 2.66 Å and 4 Ir at 2.89 Å [cuboctahedron]", "Ir": "4 Ti at 2.66 Å, 4 Ga at 2.66 Å and 4 Rh at 2.89 Å [cuboctahedron]", "Ga": "4 Rh at 2.66 Å, 4 Ir at 2.66 Å and 4 Ti at 2.89 Å [cuboctahedron]"}, "lowest_mixture_of_other_formulas": [{"formula": "Ir2TiGa", "space_group": "I4/mmm", "share_of_atoms": 0.5, "formation_energy_eV_per_atom": -0.874, "structure_is_from": "OQMD"}, {"formula": "Rh2TiGa", "space_group": "I4/mmm", "share_of_atoms": 0.5, "formation_energy_eV_per_atom": -0.951, "structure_is_from": "OQMD"}], "energy_above_that_mixture_meV_per_atom": -11}, "structure": {"cell": {"a": 4.09, "c": 6.777}, "sites": [["Ti", "2a", 0, 0, 0], ["Rh", "2c", 0, 0.5, 0.25], ["Ir", "2d", 0, 0.5, 0.75], ["Ga", "2b", 0, 0, 0.5]], "relaxed_in": "r²SCAN", "before_relaxation": {"source": "a calculated one from the Open Quantum Materials Database", "space_group": "I-4m2", "cell": {"a": 4.103, "c": 6.881}, "sites": [["Ti", "2a", 0, 0, 0], ["Rh", "2c", 0, 0.5, 0.25], ["Ir", "2d", 0, 0.5, 0.75], ["Ga", "2b", 0, 0, 0.5]]}}, "notes_on_the_results": {"notes": ["The relaxed crystal is itself among the listed phases, one from OQMD.", "No lower state came from starting with parallel spins."]}, "run_times": {"relaxation_and_ground_state": ["The learned potential PET-MAD, first guess at the structure, which DFT may not use (4 atoms): 14 s on 4 vCPUs (Intel Xeon).", "Our DFT code, r²SCAN single point, 4 runs (4 atoms): from 7 s (144 k-points, spin-polarised) to 10 s (600 k-points, spin-polarised, light settings) on 4 vCPUs (AMD EPYC), summing to 31 s.", "Our DFT code, r²SCAN relaxation (4 atoms, 9×9×9 k-mesh, 5 steps): 13 s on 4 vCPUs (AMD EPYC).", "Our DFT code, r²SCAN relaxation (4 atoms, 3,888 k-points, 4 steps): 12 s on 16 vCPUs (AMD EPYC).", "Our DFT code, r²SCAN single point with band energies (4 atoms, 800 k-points, bands at 336 k-points): 17 s on 4 vCPUs (AMD EPYC).", "Our DFT code, r²SCAN single point with density of states (4 atoms, 14×14×14 k-mesh): 19 s on 4 vCPUs (AMD EPYC).", "Our DFT code, r²SCAN+SOC single point with density of states (4 atoms, 14×14×14 k-mesh): 18 s on 16 vCPUs (AMD EPYC).", "Together these used 14 vCPU-minutes."]}}